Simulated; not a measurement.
{"formula": "Nb2PtAu", "space_group": "I4/mmm", "property": "plasma frequency and Fermi velocity", "method": {"name": "r²SCAN", "program": "The DFT code and BoltzTraP2 26.3.1", "known_error": "In our tests on 28 metals, its plasma frequencies missed the measured ones by 13% in the median and were mostly too high, most of all in the magnets Fe and FeSn, at 1.7 and 2.6 times the measured."}, "notes": ["BoltzTraP2 interpolated the bands from 657 irreducible k-points. The sums over the Fermi surface are at 300 K, without spin–orbit coupling. The plasma frequency is Drude's, unscreened. All electrons are taken to have one mean free path λ, which isn't calculated. Correlations that make electrons heavier are left out."], "values": {"plasma_frequency_eV": 6.13, "rms_fermi_velocity_1e5_m_per_s": 6.26, "resistivity_times_mean_free_path_1e-16_ohm_m2": 8.81, "lowest_plasma_frequency_eV": 5.73, "highest_plasma_frequency_eV": 6.33, "resistivity_times_mean_free_path_along_best_axis_1e-16_ohm_m2": 7.9, "resistivity_times_mean_free_path_along_worst_axis_1e-16_ohm_m2": 11.4}, "structure": {"cell": {"a": 3.999, "c": 8.361}, "sites": [["Nb", "4d", 0, 0.5, 0.25], ["Pt", "2a", 0, 0, 0], ["Au", "2b", 0, 0, 0.5]], "relaxed_in": "r²SCAN", "starting_structure": "a calculated one from the Alexandria database"}, "ground_state": {"method": "r²SCAN", "program": "dft", "energy_above_hull_meV_per_atom": 56, "magnetic_order": "none"}, "notes_on_the_results": {"notes": ["The plasma frequency is 6.33 eV in the ab plane and 5.73 along c, with a root mean square of 6.13. On their own k-mesh, these sums have 0.61 states per eV and atom at the Fermi level.", "The resistivity times λ is 7.90 × 10⁻¹⁶ Ω m² in the ab plane and 11.4 along c, with a harmonic mean of 8.81."]}, "run_times": {"this_property": ["r²SCAN single point with band energies, 5 runs (4 atoms, 800 k-points): from 10 s (bands at 105 k-points) to 35 s (bands at 320 k-points) on 4 vCPUs (Intel Xeon), summing to 1.8 min.", "BoltzTraP2, band interpolation and Boltzmann transport, 3 runs (4 atoms, 4 bands): from 11 s (278 irreducible k-points) to 21 s (657 irreducible k-points) on 4 vCPUs (Intel Xeon), summing to 44 s.", "Together these used 10 vCPU-minutes."]}}